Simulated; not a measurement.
{"formula": "RbKAgAs", "space_group": "P2_1/m", "property": "relaxed structure and formation energy", "method": {"name": "r²SCAN+rVV10", "program": "dft"}, "notes": ["A learned potential took the relaxation's first steps, and DFT finished it. No distortion of lower symmetry was looked for, except any that an order of spins or orbitals brings, so the crystal may be unstable against one.", "The hull is built from a list of measured and predicted phases of these elements, in the same method. Most of those were relaxed by a learned potential and then loosely by DFT, which in a few left the potential's cell as it was.", "In our tests the cohesive energies of 22 transition metals missed by 0.4 eV per atom on average, and a compound carries its elements' errors in proportion.", "The formation energy is relative to bcc Rb, bcc K, fcc Ag and grey As.", "Our list of phases has no other structure of this formula, so none was compared.", "The gap in r²SCAN+rVV10 is typically 20 to 30% too narrow, by our tests."], "structure": {"cell": {"a": 6.288, "b": 6.018, "c": 6.645, "beta": 104.08}, "sites": [["Rb", "2e", 0.4575, 0.25, 0.817], ["K", "2e", 0.8075, 0.25, 0.485], ["Ag", "2a", 0, 0, 0], ["As", "2e", 0.2427, 0.25, 0.2674]], "relaxed_in": "r²SCAN+rVV10", "before_relaxation": {"source": "a calculated one from the Open Quantum Materials Database", "space_group": "P2_1/m", "cell": {"a": 6.477, "b": 6.212, "c": 6.642, "beta": 104.34}, "sites": [["Rb", "2e", 0.465, 0.25, 0.8158], ["K", "2e", 0.8165, 0.25, 0.48], ["Ag", "2a", 0, 0, 0], ["As", "2e", 0.2433, 0.25, 0.2629]]}}, "values": {"formation_energy_eV_per_atom": -0.473, "energy_above_hull_meV_per_atom": 1, "cohesive_energy_eV_per_atom": 2.47, "band_gap_eV": 1.47, "gap_is_direct": false, "least_direct_gap_eV": 1.5, "density_g_per_cm3": 4.18, "volume_Å3_per_atom": 30.49, "magnetic_order": "none", "dimensions_of_bonding": 3, "is_polar": false, "nearest_neighbours_Å": {"Ag–As": 2.54, "K–As": 3.39, "Rb–K": 3.47}, "neighbours": {"Rb": "4 K (1 at 3.47, 2 at 3.77 and 1 at 4.15 Å), 4 As (2 at 3.57 and 2 at 3.67 Å), 4 Ag (2 at 3.66 and 2 at 3.70 Å) and 2 Rb at 3.82 Å", "K": "4 As (1 at 3.39, 2 at 3.48 and 1 at 3.49 Å), 4 Rb (1 at 3.47, 2 at 3.77 and 1 at 4.15 Å), 4 Ag (2 at 3.66 and 2 at 4.00 Å) and 2 K at 3.84 Å", "Ag": "2 As at 2.54 Å (180° apart), 2 Ag at 3.01 Å, 4 Rb (2 at 3.66 and 2 at 3.70 Å) and 2 K at 3.66 Å", "As": "2 Ag at 2.54 Å (73° apart), 4 K (1 at 3.39, 2 at 3.48 and 1 at 3.49 Å) and 4 Rb (2 at 3.57 and 2 at 3.67 Å)"}, "lowest_mixture_of_other_formulas": [{"formula": "K2AgAs", "space_group": "Cmcm", "share_of_atoms": 0.5, "formation_energy_eV_per_atom": -0.486, "structure_is_from": "the Materials Project"}, {"formula": "Rb2AgAs", "space_group": "Cmcm", "share_of_atoms": 0.5, "formation_energy_eV_per_atom": -0.463, "structure_is_by_analogy": true}], "energy_above_that_mixture_meV_per_atom": 1}, "notes_on_the_results": {"notes": ["The relaxed crystal is itself among the listed phases, one from OQMD.", "No moments survive from a start with parallel spins.", "The band gap is indirect, from the zone-boundary point k = (0.5, 0, −0.5) to Γ. The least direct gap lies at Γ. Here k is in the reciprocal axes of the conventional cell."], "on_the_method": {"known_error": "On compounds with a large volume per atom in our tests, it missed measured formation enthalpies by 0.06 eV per atom and volumes by 1.7% on average. Its competing phases and elements may have used any of our builds. Put on one zero, their energies agreed within 0.13 meV per atom in nine of ten, but about one magnetic run in fifty ended in another state."}}, "run_times": {"relaxation_and_ground_state": ["The learned potential PET-MAD, first guess at the structure, which DFT may not use (8 atoms): 11 s on 4 vCPUs (Intel Xeon).", "r²SCAN+rVV10 single point, 2 runs (8 atoms): 10 s (150 k-points) and 11 s (36 k-points, spin-polarised) on 4 vCPUs (AMD EPYC).", "r²SCAN+rVV10 relaxation (8 atoms, 36 k-points, 5 steps): 9 s on 4 vCPUs (AMD EPYC).", "r²SCAN+rVV10 single point with band energies (8 atoms, 36 k-points, bands at 112 k-points): 6 s on 16 vCPUs (AMD EPYC).", "r²SCAN+rVV10 single point with band energies (8 atoms, 36 k-points, bands at 25 k-points): 8 s on 4 vCPUs (AMD EPYC).", "Together these used 4.9 vCPU-minutes."]}}